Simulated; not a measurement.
{"property": "hyperfine couplings of a paramagnetic defect, as ESR and ENDOR would see them", "host": "α-Al₂O₃", "formula": "Al2O3", "defect": "Cl on a site of O next to F on a site of O", "symbol": "Cl_O–F_O", "charge": 1, "spin_S": "1/2", "method": "Every coupling is calculated by DFT, and not measured, in the plane-wave PAW program VASP 6.6.1 (a patched build), with the tensors as in Szász, Hornos, Marsman and Gali (Phys. Rev. B 88, 075202). Each is under its method's name: the screened hybrid HSE06; DD-PBE0, an unscreened hybrid with a share of 1/ε∞ = 0.322 of exact exchange (with ε∞ from r²SCAN in our DFT code); the meta-GGA r²SCAN; or the GGA PBEsol. With less exact exchange a trapped carrier tends to spread further. The cell has 190 sites, on r²SCAN's lattice from our DFT code, with the Γ point alone, a cutoff of 400 eV and the PAW files Al_GW, Cl_GW, F and O. The starting structure and the spin came from an earlier search over sites, shapes and spins, in r²SCAN and HSE06 in our DFT code. HSE06 relaxed it at that spin, aiming at forces under 0.05 eV/Å. Each method was then made self-consistent at that one structure and spin, from HSE06's orbitals. The contact term includes VASP's perturbative term for the core's polarisation at F and O, which VASP finds with a GGA's potential in every method. It leaves out the frozen core's polarisation at Al and Cl. The calculation is scalar-relativistic, with no spin–orbit coupling, and so has no g shift and no orbital term. It has no vibrations either. Nuclear spins, moments and abundances are from EasySpin's table, after Stone (IAEA INDC(NDS)-0658 and 0650).", "lab_check": "For nuclei other than transition-metal guests' own, the method passed its check against 73 measured couplings of 45 centres: HSE06's median error in a coupling's size was 7%, with 65 within 30%. DD-PBE0's was 7%, r²SCAN's 10% and PBEsol's 19%. HSE06's median error in 16 measured quadrupole couplings' sizes was 8%, and 58 of 71 centres had the point group of their source's model. Signs weren't checked, and many of the measured values were read from abstracts or from others' tables. Another 8 measured centres have no finished calculation.", "known_error": "In tests in HSE06 on a few centres, the largest coupling of the atom with the most spin changed by up to 7% in a cell twice as large (5 centres, in SiC, AlN, Si₃N₄ and HfO₂), by up to 3% with a higher cutoff and finer grids (9 centres), and by under 1% when relaxed further (10). In the first two of those tests, weaker couplings changed by up to 11% and 6%. All of those were at the Γ point. For five more centres in smaller cells of InGaZnO₄, In₂O₃ and ZnO, three of them at a mean-value point, the higher cutoff and finer grids changed none by over 4%. In narrower gaps the spin reaches further, and the errors are larger: for Se⁺ in Si, in PBEsol, 512 sites on a mesh changed the nearest Si's coupling by about 20%, and a weaker one by over a factor of two. Each PAW file was tested on a few small radicals or free ions, against all-electron X2C in PySCF in the same functional, with the coupling's operator by our own code. Each isotope below has VASP's error in a for the worst test with s-like spin, and for the worst with pure p or d spin, whose a comes from polarisation alone, where there was such a test. Those errors are percentages of the all-electron HSE06 value, and a positive one lies on the side away from zero. With p or d spin, much of r²SCAN's and PBEsol's difference from HSE06 in a is this error in the core's treatment, so b and the atoms' spins compare the functionals more fairly. The field gradients weren't tested in that way. Quadrupole couplings of B, Zn, Ga, Ge and In may be somewhat off. Searching 61 defects again, with three times the random moves, found a lower state at 7 of their 183 stable charges (4%).", "definitions": "Couplings are for H = S·A·I, with the state's whole spin S, and include the sign of the isotope's magnetic moment. The isotropic part a is the contact term. The axial part b is half of the dipolar principal value of largest size, so an axial tensor has a + 2b along its axis and a − b across it. At g = 2, 28.0 MHz splits a line by 1 mT. Vzz is the electric field gradient's principal value of largest size, and η is |Vxx − Vyy|/|Vzz|. In the methods other than HSE06, b and Vzz are from the principal values whose axes lie nearest to HSE06's. An atom's spin is the net spin, in electrons, of all the space that is nearer to it than to any other atom, so a vacancy's is shared among its neighbours. The parts by angular momentum are those within its PAW sphere, which misses much of a diffuse orbital and can take in some of a neighbour's. Places are in Å from the defect's middle. They and the axes are in the Cartesian frame of the primitive cell below. A small v is a vacancy.", "notes": ["In the search this charge was never the lowest, at any Fermi level in the gap, so it would be seen only out of equilibrium, as after light or irradiation.", "A list of an atom's neighbours stops at twelve, so more can lie within its range of lengths.", "The quadrupole coupling of Al may be somewhat too small, through its PAW file."], "structure_in_HSE06": {"in_words": "One F lies 0.59 Å from a 4-fold site of O, with 2 Al at 1.77 to 1.81 Å. One Cl lies on a 4-fold site of O, with 4 Al at 2.17 to 2.30 Å, 7 O at 2.66 to 2.79 Å and 1 F at 2.77 Å. Those two atoms are 2.77 Å apart.", "atoms_as_element_x_y_z_spin": ["F -0.84 0.24 -1.07 0.15", "Cl 0.84 -0.24 1.07 0.02", "Al 0.05 1.48 -0.19 0.00", "Al -2.39 -0.17 -1.92 0.01", "Al 2.73 -0.24 2.14 0.01", "Al -0.01 -2.00 0.10 0.23", "Al 0.05 1.28 2.62 0.00", "O -1.62 1.09 -3.22 0.00", "O -0.89 2.70 -1.02 0.00", "O -3.06 1.33 -1.03 0.00", "Al 0.09 -1.66 -2.43 0.24", "O -1.36 1.24 1.17 0.00"]}, "spin_on_all_atoms_by_element": {"HSE06": {"Al": 0.53, "Cl": 0.02, "F": 0.15, "O": 0.3}, "DD-PBE0": {"Al": 0.53, "Cl": 0.02, "F": 0.15, "O": 0.3}, "r²SCAN": {"Al": 0.53, "Cl": 0.02, "F": 0.15, "O": 0.3}, "PBEsol": {"Al": 0.51, "Cl": 0.03, "F": 0.14, "O": 0.33}}, "isotopes": {"¹⁹F": {"I": "1/2", "γ/2π_MHz/T": 40.078, "natural_abundance_percent": 100.0, "tests_on_radicals": {"with s-like spin": {"all_electron_a_in_HSE06_MHz": 999, "VASP's_error_percent": {"HSE06": -1, "r²SCAN": 7, "PBEsol": 0}}, "with pure p spin": {"all_electron_a_in_HSE06_MHz": 153, "VASP's_error_percent": {"HSE06": 32, "r²SCAN": 205, "PBEsol": 59}}, "VASP's_error_in_b_in_HSE06_percent": 1}}, "³⁵Cl": {"I": "3/2", "γ/2π_MHz/T": 4.177, "Q_barn": -0.0817, "natural_abundance_percent": 75.78, "tests_on_radicals": {"with s-like spin": {"all_electron_a_in_HSE06_MHz": 75.1, "VASP's_error_percent": {"HSE06": 2, "r²SCAN": -10, "PBEsol": 9}}, "with pure p spin": {"all_electron_a_in_HSE06_MHz": -17.0, "VASP's_error_percent": {"HSE06": -28, "r²SCAN": 82, "PBEsol": -97}}, "VASP's_error_in_b_in_HSE06_percent": 0}}, "²⁷Al": {"I": "5/2", "γ/2π_MHz/T": 11.103, "Q_barn": 0.1466, "natural_abundance_percent": 100.0, "tests_on_radicals": {"with s-like spin": {"all_electron_a_in_HSE06_MHz": 640, "VASP's_error_percent": {"HSE06": -1, "r²SCAN": -5, "PBEsol": 0}}, "with pure p spin": {"all_electron_a_in_HSE06_MHz": -118, "VASP's_error_percent": {"HSE06": 4, "r²SCAN": 11, "PBEsol": -4}}, "VASP's_error_in_b_in_HSE06_percent": 0}}, "¹⁷O": {"I": "5/2", "γ/2π_MHz/T": -5.774, "Q_barn": -0.0256, "natural_abundance_percent": 0.038, "tests_on_radicals": {"with s-like spin": {"all_electron_a_in_HSE06_MHz": -275, "VASP's_error_percent": {"HSE06": 3, "r²SCAN": 15, "PBEsol": 6}}, "with pure p spin": {"all_electron_a_in_HSE06_MHz": -58.8, "VASP's_error_percent": {"HSE06": 5, "r²SCAN": 69, "PBEsol": 19}}, "VASP's_error_in_b_in_HSE06_percent": 2}}}, "about_the_shells": "No symmetry was imposed on the runs. The approximate point group has those of the crystal's operations that keep the nearby atoms within 0.07 Å (0.2 Å in a flexible network, if its bonds match), and the main spins and their couplings within 15%, in HSE06 or on a mesh if one was run. Spins and tensors are averaged over it, since the supercell and its k-point often have less symmetry than the defect. Where they split like nuclei by more than that, the group found is too low. A shell is the nuclei of one element that lie about as far from the defect's middle and whose principal values match within about 5% of the largest, by symmetry or by chance. Its values are their mean, and its place, neighbours and axis are those of one of them. Only the defect's own atoms, those with the most spin and the most strongly coupled are given, and none that lies nearly as close to the defect's image in the next cell. The values are for one frozen structure, whose spin can be gathered on fewer atoms than ESR finds. A real centre that hops or tunnels between like distortions shows their average, and one on another of the host's sites may differ.", "approximate_point_group": "C1", "shells": [{"nucleus": "¹⁹F", "count": 1, "role": "the defect's own", "place_Å": "-0.84 0.24 -1.07", "from_the_nearest_atom_with_the_most_spin_Å": 2.51, "neighbours": "2 Al at 1.77 to 1.81 Å", "spin_on_each_atom": {"HSE06": 0.148, "DD-PBE0": 0.15, "r²SCAN": 0.146, "PBEsol": 0.14}, "spin_in_its_sphere_in_HSE06": {"s": 0.014, "p": 0.041}, "isotropic_a_MHz": {"HSE06": 1513, "DD-PBE0": 1526, "r²SCAN": 1518, "PBEsol": 1485}, "core's_part_of_a_in_HSE06_MHz": -44.9, "axial_b_MHz": {"HSE06": 110, "DD-PBE0": 112, "r²SCAN": 112, "PBEsol": 102}, "principal_values_in_HSE06_MHz": [1732, 1406, 1401], "axis_of_b_in_HSE06": "-0.28 0.96 0.03"}, {"nucleus": "³⁵Cl", "count": 1, "role": "the defect's own", "place_Å": "0.84 -0.24 1.07", "from_the_nearest_atom_with_the_most_spin_Å": 3.86, "neighbours": "4 Al at 2.17 to 2.30 Å", "spin_on_each_atom": {"HSE06": 0.024, "DD-PBE0": 0.023, "r²SCAN": 0.024, "PBEsol": 0.026}, "spin_in_its_sphere_in_HSE06": {"s": 0.004, "p": 0.004, "d": 0.008}, "isotropic_a_MHz": {"HSE06": 38.4, "DD-PBE0": 36.7, "r²SCAN": 37.0, "PBEsol": 45.8}, "axial_b_MHz": {"HSE06": 1.31, "DD-PBE0": 1.35, "r²SCAN": 1.15, "PBEsol": 1.22}, "principal_values_in_HSE06_MHz": [41.0, 37.2, 37.0], "axis_of_b_in_HSE06": "0.36 0.57 0.74", "quadrupole_coupling_eQVzz/h_MHz": {"HSE06": 15.5, "DD-PBE0": 15.4, "r²SCAN": 15.2, "PBEsol": 15.4}, "η_in_HSE06": 0.55}, {"nucleus": "²⁷Al", "count": 1, "role": "the one with the most spin in HSE06", "place_Å": "0.09 -1.66 -2.43", "neighbours": "5 O at 1.80 to 2.20 Å", "spin_on_each_atom": {"HSE06": 0.238, "DD-PBE0": 0.242, "r²SCAN": 0.237, "PBEsol": 0.213}, "spin_in_its_sphere_in_HSE06": {"s": 0.067, "p": 0.058, "d": 0.016}, "isotropic_a_MHz": {"HSE06": 641, "DD-PBE0": 644, "r²SCAN": 628, "PBEsol": 611}, "axial_b_MHz": {"HSE06": 25.9, "DD-PBE0": 26.6, "r²SCAN": 25.8, "PBEsol": 22.1}, "principal_values_in_HSE06_MHz": [693, 615, 615], "axis_of_b_in_HSE06": "-0.34 0.34 0.88", "quadrupole_coupling_eQVzz/h_MHz": {"HSE06": -5.63, "DD-PBE0": -5.88, "r²SCAN": -5.73, "PBEsol": -4.48}, "η_in_HSE06": 0.27}, {"nucleus": "²⁷Al", "count": 1, "place_Å": "-0.01 -2.00 0.10", "from_the_nearest_atom_with_the_most_spin_Å": 2.56, "neighbours": "4 O at 1.77 to 2.01 Å and 1 Cl at 2.18 Å", "spin_on_each_atom": {"HSE06": 0.234, "DD-PBE0": 0.237, "r²SCAN": 0.236, "PBEsol": 0.212}, "spin_in_its_sphere_in_HSE06": {"s": 0.052, "p": 0.057, "d": 0.019}, "isotropic_a_MHz": {"HSE06": 497, "DD-PBE0": 495, "r²SCAN": 500, "PBEsol": 486}, "axial_b_MHz": {"HSE06": 25.1, "DD-PBE0": 25.6, "r²SCAN": 25.2, "PBEsol": 21.7}, "principal_values_in_HSE06_MHz": [547, 472, 471], "axis_of_b_in_HSE06": "-0.23 0.74 -0.63", "quadrupole_coupling_eQVzz/h_MHz": {"HSE06": -6.23, "DD-PBE0": -6.46, "r²SCAN": -6.24, "PBEsol": -5.41}, "η_in_HSE06": 0.92}, {"nucleus": "¹⁷O", "count": 1, "place_Å": "-0.75 -3.13 -1.03", "from_the_nearest_atom_with_the_most_spin_Å": 2.2, "neighbours": "4 Al at 1.77 to 2.20 Å", "spin_on_each_atom": {"HSE06": 0.103, "DD-PBE0": 0.104, "r²SCAN": 0.102, "PBEsol": 0.096}, "spin_in_its_sphere_in_HSE06": {"s": 0.014, "p": 0.06}, "isotropic_a_MHz": {"HSE06": -137, "DD-PBE0": -138, "r²SCAN": -140, "PBEsol": -130}, "core's_part_of_a_in_HSE06_MHz": 8.75, "axial_b_MHz": {"HSE06": -13.5, "DD-PBE0": -13.7, "r²SCAN": -13.7, "PBEsol": -12.1}, "principal_values_in_HSE06_MHz": [-164, -123, -123], "axis_of_b_in_HSE06": "0.19 0.97 -0.16", "quadrupole_coupling_eQVzz/h_MHz": {"HSE06": -2.44, "DD-PBE0": -2.47, "r²SCAN": -2.32, "PBEsol": -2.15}, "η_in_HSE06": 0.59}, {"nucleus": "¹⁷O", "count": 1, "place_Å": "1.61 -1.70 -1.06", "from_the_nearest_atom_with_the_most_spin_Å": 2.04, "neighbours": "4 Al at 1.83 to 2.04 Å", "spin_on_each_atom": {"HSE06": 0.086, "DD-PBE0": 0.087, "r²SCAN": 0.085, "PBEsol": 0.08}, "spin_in_its_sphere_in_HSE06": {"s": 0.014, "p": 0.048}, "isotropic_a_MHz": {"HSE06": -131, "DD-PBE0": -131, "r²SCAN": -134, "PBEsol": -126}, "core's_part_of_a_in_HSE06_MHz": 6.48, "axial_b_MHz": {"HSE06": -10.6, "DD-PBE0": -10.9, "r²SCAN": -10.7, "PBEsol": -9.38}, "principal_values_in_HSE06_MHz": [-152, -120, -120], "axis_of_b_in_HSE06": "0.98 -0.20 0.03", "quadrupole_coupling_eQVzz/h_MHz": {"HSE06": 3.1, "DD-PBE0": 3.1, "r²SCAN": 3.04, "PBEsol": 3.0}, "η_in_HSE06": 0.44}, {"nucleus": "¹⁷O", "count": 1, "place_Å": "-1.58 -1.46 -3.19", "from_the_nearest_atom_with_the_most_spin_Å": 1.85, "neighbours": "4 Al at 1.85 to 1.98 Å", "spin_on_each_atom": {"HSE06": 0.031, "DD-PBE0": 0.031, "r²SCAN": 0.03, "PBEsol": 0.031}, "spin_in_its_sphere_in_HSE06": {"s": 0.006, "p": 0.015}, "isotropic_a_MHz": {"HSE06": -55.2, "DD-PBE0": -53.9, "r²SCAN": -54.9, "PBEsol": -61.5}, "core's_part_of_a_in_HSE06_MHz": 1.71, "axial_b_MHz": {"HSE06": -3.61, "DD-PBE0": -3.69, "r²SCAN": -3.59, "PBEsol": -3.28}, "principal_values_in_HSE06_MHz": [-62.4, -51.6, -51.5], "axis_of_b_in_HSE06": "0.52 0.13 0.84", "quadrupole_coupling_eQVzz/h_MHz": {"HSE06": 2.69, "DD-PBE0": 2.69, "r²SCAN": 2.61, "PBEsol": 2.57}, "η_in_HSE06": 0.33}, {"nucleus": "¹⁷O", "count": 1, "place_Å": "-1.58 -1.73 1.09", "from_the_nearest_atom_with_the_most_spin_Å": 3.9, "neighbours": "4 Al at 1.87 to 1.99 Å", "spin_on_each_atom": {"HSE06": 0.022, "DD-PBE0": 0.022, "r²SCAN": 0.022, "PBEsol": 0.023}, "spin_in_its_sphere_in_HSE06": {"s": 0.004, "p": 0.009}, "isotropic_a_MHz": {"HSE06": -34.9, "DD-PBE0": -33.6, "r²SCAN": -35.8, "PBEsol": -41.4}, "core's_part_of_a_in_HSE06_MHz": 1.08, "axial_b_MHz": {"HSE06": -2.39, "DD-PBE0": -2.44, "r²SCAN": -2.49, "PBEsol": -2.18}, "principal_values_in_HSE06_MHz": [-39.7, -32.5, -32.5], "axis_of_b_in_HSE06": "-0.49 -0.25 0.84", "quadrupole_coupling_eQVzz/h_MHz": {"HSE06": 2.61, "DD-PBE0": 2.61, "r²SCAN": 2.52, "PBEsol": 2.47}, "η_in_HSE06": 0.96}], "agreement_between_methods": {"about": "Each is against HSE06. The overlap is 1 − Σ|s − s′|/Σ(|s| + |s′|) over all atoms, and is 1 where their spins are the same. The counts and the mean are over the shells above that have a principal value of 5 MHz or more in HSE06, and the mean is of the changes' sizes, in the principal value whose axis lies nearest to that of HSE06's largest.", "DD-PBE0": {"overlap_of_the_atoms'_spins": 0.99, "shells_with_the_same_sign_of_a": "8 of 8", "same_strongest_shell": true, "mean_change_in_the_largest_principal_value_percent": 2}, "r²SCAN": {"overlap_of_the_atoms'_spins": 0.99, "shells_with_the_same_sign_of_a": "8 of 8", "same_strongest_shell": true, "mean_change_in_the_largest_principal_value_percent": 2}, "PBEsol": {"overlap_of_the_atoms'_spins": 0.93, "shells_with_the_same_sign_of_a": "8 of 8", "same_strongest_shell": true, "mean_change_in_the_largest_principal_value_percent": 8}}, "host_crystal": {"space_group": "R-3c", "primitive_cell_Å": ["-4.7596 0.0000 0.0000", "2.3798 -4.1219 0.0000", "-2.3798 1.3740 4.3321"], "supercell_matrix": [[-2, -3, -1], [0, 2, -1], [3, 0, -1]], "nearest_image_Å": 12.7}, "run_times": ["a rough start in PBEsol or PBEsol+U, an HSE06 relaxation, and the couplings in HSE06 and then in the three other methods, in VASP (190 atoms): 3,724 s on 16 vCPUs (AMD EPYC)."]}